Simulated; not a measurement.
{"formula": "CoAl6Si2", "space_group": "P-62m", "property": "surface energy and work function", "of": {"face": "(0 0 0 1)", "terminations": ["Al3Si2, with CoAl3 at 1.83 Å beneath it as cut", "CoAl3, with Al3Si2 at 1.83 Å beneath it as cut"]}, "method": {"name": "r²SCAN on a slab", "program": "dft", "known_error": "In our r²SCAN tests, work functions were 0.2 eV too low on average and up to 0.7 (37 faces of 16 crystals), and five elements' mean surface energies within 21% of measurement; compounds' are untested."}, "notes": ["The slab has no spin, so any moment that Co would take up at the face is left out.", "The surface stress is rough: in our test on one face of a metal, it went from 0.8 to 1.9 N/m with the mesh and the thickness.", "The cut breaks 16.2 Al–Al (2.83 Å), 16.2 Al–Si (2.76 Å) and 8.1 Co–Al (2.43 Å) bonds per nm², besides 8.1 Al–Al (3.09 Å) contacts, for the two new faces together.", "The slab's two sides differ, so its energy and stress are their means, and any pair of numbers is in the order of the terminations.", "The slab is bare and stoichiometric. A learned potential (PET-OMat) chose its cut and starting positions, from which r²SCAN relaxed it, with its middle held. A reconstruction may have been missed, and no other thickness was tried.", "The remaining notes are on the crystal's structure and ground state.", "r²SCAN puts the magnetic metals Cr, Fe and Co too low in energy beside many of their compounds, so one that has been made can seem unstable, most of all where that element is among its competing phases."], "values": {"mean_surface_energy_J_per_m2": 1.41, "work_function_eV": [4.53, 4.68], "mean_tensile_surface_stress_averaged_over_directions_N_per_m": 0.5, "outer_atoms_move_out_from_slab_middle_A": [{"Al": -0.19, "Si": 0.09}, {"Co": -0.09, "Al": 0.01}]}, "structure": {"cell": {"a": 6.548, "c": 3.662}, "sites": [["Co", "1a", 0, 0, 0], ["Al", "3f", 0.3744, 0, 0], ["Al", "3g", 0.755, 0, 0.5], ["Si", "2d", "1/3", "2/3", 0.5]], "relaxed_in": "r²SCAN", "starting_structure": "a calculated one from the Alexandria database", "slab": {"atoms": 27, "thickness_A": 11.0, "surface_cell": {"a": 6.55, "b": 6.55, "gamma": 120.0}}}, "ground_state": {"method": "r²SCAN", "program": "dft", "energy_above_hull_meV_per_atom": 73, "magnetic_order": "none"}, "run_times": {"this_property": ["The learned potential PET-OMat, first guess at the structure, which DFT may not use (9 atoms): 16 s on 4 vCPUs (AMD EPYC).", "The learned potential PET-OMat, screening and relaxations of candidate slabs, 3 runs (at most 112 atoms): from 43 s (1 face) to 7.6 min (12 faces) on 16 vCPUs, summing to 9.7 min.", "r²SCAN relaxation in a fixed cell, 2 runs (cell with vacuum): 88 s (27 atoms, 60 k-points, 5 steps) and 2.0 min (36 atoms, 40 k-points, 4 steps) on 4 vCPUs.", "r²SCAN relaxation in a fixed cell, 2 runs (cell with vacuum, 5 steps): 26 s (27 atoms, 36 k-points) and 45 s (36 atoms, 40 k-points) on 16 vCPUs (Intel Xeon).", "r²SCAN single point, 5 runs: from 29 s (9 atoms, 1,458 k-points) to 2.1 min (36 atoms, 75 k-points, cell with vacuum) on 4 vCPUs (Intel Xeon), summing to 6.7 min.", "r²SCAN single point, 2 runs (cell with vacuum): 14 s (27 atoms, 81 k-points) and 43 s (36 atoms, 75 k-points) on 16 vCPUs (Intel Xeon).", "Together these used 3.9 vCPU-hours.", "These runs were for 4 cuts of its faces together."]}}